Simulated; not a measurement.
{"formula": "Li4FeNbO6", "space_group": "C2", "property": "magnetic ground state among collinear orders", "method": {"name": "r²SCAN+U (U = 2.5 eV on Fe)", "program": "dft", "known_error": "On oxides and halides with a U in our tests, it told rightly whether a magnet has a net moment or is an antiferromagnet in 158 of 184, missed measured ordered moments by 0.3 μB on average, and gave an order to 10 of 11 that really have none. Its competing phases and elements may have used any of our builds. Put on one zero, their energies agreed within 0.13 meV per atom in nine of ten, but about one magnetic run in fifty ended in another state."}, "notes": ["The moments are spins alone, and a site's is that within a sphere whose radius is about 0.4 of its atom's shortest bond.", "A label such as O1 counts that element's sites, in the structure's order.", "In our tests on oxides, the gap in r²SCAN with a U missed measured ones by 0.5 eV on average, and was about as often too wide as too narrow."], "caution": "Some of these results are doubtful; see the notes after them.", "structure": {"cell": {"a": 5.153, "b": 8.897, "c": 5.128, "beta": 109.81}, "sites": [["Li", "2a", 0, 0, 0], ["Li", "2a", 0, 0.3173, 0], ["Li", "2a", 0, 0.6701, 0], ["Li", "2b", 0, 0.1605, 0.5], ["Fe", "2b", 0, 0.8288, 0.5], ["Nb", "2b", 0, 0.494, 0.5], ["O", "4c", 0.2257, 0.6587, 0.7358], ["O", "4c", 0.2424, 0.4867, 0.2703], ["O", "4c", 0.2501, 0.8386, 0.2673]], "relaxed_in": "r²SCAN+U (U = 2.5 eV on Fe)", "starting_structure": "a calculated one from the Open Quantum Materials Database"}, "values": {"magnetic_order": "antiferromagnetic", "kind_of_order_is_decided_in_this_method": true, "net_moment_μB_per_formula_unit": 0.0, "site_moments_μB": {"Fe": [3.98, -3.98], "O1": [0.11, -0.11], "O2": [0.11, -0.11], "O3": [0.11, -0.11]}, "list_of_orders": [{"order": "the ground state's order (spins opposed in half of the Fe–Fe pairs at 5.14 Å and all at 5.91 Å)", "energy_meV_per_magnetic_atom": -1.5}, {"order": "spins opposed in 1/4 of the Fe–Fe pairs at 5.14 Å and all at 5.91 Å", "energy_meV_per_magnetic_atom": -1.2}, {"order": "spins opposed in 3/4 of the Fe–Fe pairs at 5.14 Å and all at 5.91 Å", "energy_meV_per_magnetic_atom": -1.2}, {"order": "spins opposed in half of the Fe–Fe pairs at 5.14 Å and none at 5.91 Å", "energy_meV_per_magnetic_atom": -0.9}, {"order": "parallel spins", "energy_meV_per_magnetic_atom": 0}]}, "ground_state": {"method": "r²SCAN+U", "program": "dft", "energy_above_hull_meV_per_atom": 27}, "notes_on_the_results": {"notes": ["By their coarse meshes of k-points, the list's energies can be several meV off.", "Spins are opposed in half of the Fe–Fe pairs at 5.14 Å and in all at 5.91 Å. The spins form alternating (110) layers, 4.3 Å apart.", "This is the lowest state found from seven collinear starts. The list's distances and energies, per Fe, are from rougher runs with fewer k-points, on the structure relaxed from parallel spins. With the full k-points, and relaxed only where that promised a gain, this state lies 1.5 meV per Fe below parallel spins. Relaxing this order promised next to no gain, so its structure is the one to which the parallel start relaxed. The list leaves out further states, from −0.6 up."]}}